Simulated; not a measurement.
{"step": "2 NH* → NH2* + N*", "face": "Ru(0001)", "about": "Part of a network of reactions for the thermal atomic layer deposition of Ru on itself. The slab was cut from the crystal at rev-vdW-DF2's lattice (a = 2.711, c = 4.276 Å), and is 6.4 Å thick, with its lowest 50% of atoms held. In rev-vdW-DF2's tests of this slab with Cl, CO and an adatom, a finer k-mesh than the energies' moved an energy of adsorption by up to 0.01 eV (0.5%), a wider cell (where the site was the same) by 0.01 eV (0.6%), and more held layers by 0.07 eV (3.3%), where the percentages are of those energies' mean size.", "method": "Plane-wave PAW DFT in our DFT code. rev-vdW-DF2 made the structures and vibrations, from starts that learned potentials proposed, and r²SCAN+rVV10, optB88-vdW and RPBE are single points on those structures. optB88-vdW is close kin to rev-vdW-DF2, so their agreement shows little, and RPBE has no dispersion, so it binds large fragments too weakly. A star marks what is adsorbed. Each fragment is alone in its cell on a clean face, where a film that grows is crowded and rough. Energies are electronic, with no zero-point energy unless they say so. The slab is Ru64, with its lowest 32 atoms held, in a cell of 1.02 nm² by 22.5 Å, with a dipole correction. Its k-mesh is 2×2 shifted for structures and 3×3 shifted for energies, which are extrapolated from a Gaussian smearing of 0.2 eV. Each energy had a search for lower electronic states. rev-vdW-DF2's also tested for a magnet, and the other methods have spin only where it found one. Wavenumbers are with the slab held still, so by the reduced mass the stretch of a bond to one of its atoms is too low, by up to about half where that atom is much the lighter. Reactants and products are each at their lowest found, and apart, from runs that aren't among those timed here. Atoms count as bonded within 1.22 times the sum of their covalent radii plus 0.1 Å, and hollows of different stacking aren't told apart.", "search": "The learned potential PET-MAD began 18 scans and 40 guesses with the bonds half made, and refined the lowest, which it also tried at 24 other places. Another learned potential climbed from 32 copies of the lowest tops. DFT tried 1 of the lowest paths, and a lower one may exist. Moves between sites and conformers are taken to be faster than the step. One calculator jumped between all these structures, which is the likely cause of any warning on its trajectory's energy.", "known_errors": ["Against 15 barriers of small molecules on Ru, Rh, Ir and NiAl, derived from measurements (three are those of functionals that match molecular beams, one of them RPBE), the mean absolute error was 0.41 eV (46% of the mean size) in rev-vdW-DF2, 0.50 (55%) in r²SCAN+rVV10, 0.35 (39%) in optB88-vdW and 0.16 (18%) in RPBE. On average rev-vdW-DF2 put the 7 from the gas 0.56 eV (77%) too low, the 5 splittings on the surface 0.29 eV (31%) too low and the 3 recombinations 0.28 eV (22%) too high. In rev-vdW-DF2, 29 differences between them of over 0.2 eV (0.87 on average) were 58% off, and 86% had the right sign. So rev-vdW-DF2 missed our pass mark (0.2 eV and 25%, with differences under 50% off and 85% right in sign). RPBE met it. Trends between faces are barely tested. No measured case had a halogen, a precursor or a large ligand, or was on Mo or a silicide.", "A random 162 steps were searched again on PET-MAD alone, about three times as hard and from another seed. In rev-vdW-DF2 its top was over 0.1 eV lower (about 14% of a typical barrier) in 24, and that much higher in 11. Only 10 of the lower ones were converged saddles that lead to the products, and those were at most 0.5 eV lower.", "As a test of the program alone, VASP made r²SCAN+rVV10 single points on the same structures for 1099 steps of smaller fragments without spin. Its barriers differed from our DFT code's by a mean 0.004 eV (0.6% of their mean size), and by at most 0.03."], "outcome": "The top is a saddle that was converged on DFT's forces, with a negative curvature along its mode. DFT relaxations from its two sides gave the structures before and after it. Those could stop at 0.05 eV/Å, so either may be a shelf and no true minimum.", "top_above_the_reactants_eV": {"rev-vdW-DF2": 1.86, "r²SCAN+rVV10": 1.95, "optB88-vdW": 1.91, "RPBE": 1.85, "range": "0.10 eV, 5% of their mean size (0.09 eV without RPBE)"}, "reaction_energy_eV": {"rev-vdW-DF2": 0.5, "r²SCAN+rVV10": 0.52, "optB88-vdW": 0.49, "RPBE": 0.4, "range": "0.12 eV, 25% of their mean size (0.03 eV without RPBE)", "signs": "agree"}, "rates": {"about": "By transition-state theory, at kT/h over the highest in free energy of the top and the two sides, with no tunnelling, diffusion or count of equivalent paths. Where two fragments meet, a constant is per site, and is to be multiplied by both coverages. The adsorbate's atoms vibrate harmonically on a rigid slab, with imaginary modes and those under 50 cm⁻¹ raised to that, which understates the entropy of what is loosely bound.", "°C": [200, 300, 400], "forward": {"rev-vdW-DF2_zero_point_change_to_the_top_eV": -0.17, "rev-vdW-DF2_prefactor_over_the_top_at_300_°C_per_s": "1.6e+13", "log10_rate_constant_per_s": {"rev-vdW-DF2": [-4.8, -1.6, 0.7], "r²SCAN+rVV10": [-5.8, -2.4, -0.1], "optB88-vdW": [-5.4, -2.1, 0.2], "RPBE": [-4.7, -1.5, 0.7], "range": [1.1, 0.9, 0.8], "range_without_RPBE": [1.0, 0.8, 0.8]}}, "backward": {"rev-vdW-DF2_zero_point_change_to_the_top_eV": -0.19, "rev-vdW-DF2_prefactor_over_the_top_at_300_°C_per_s": "7.5e+12", "log10_rate_constant_per_s": {"rev-vdW-DF2": [0.4, 2.6, 4.2], "r²SCAN+rVV10": [-0.4, 2.0, 3.7], "optB88-vdW": [-0.3, 2.0, 3.7], "RPBE": [-0.6, 1.8, 3.5], "range": [1.0, 0.8, 0.7], "range_without_RPBE": [0.8, 0.6, 0.5]}}}, "in_rev-vdW-DF2": {"apart": {"NH*": "N to 3 Ru", "NH2*": "N to 2 Ru", "N*": "N to 3 Ru"}, "along_the_path": {"before": {"eV_against_the_top_on_the_structures_mesh": -1.64, "parting_N3–H4_Å": 1.03, "forming_N1–H4_Å": 3.1, "bonded": "N to 3 Ru (×2)"}, "top": {"eV_against_the_top_on_the_structures_mesh": 0.0, "parting_N3–H4_Å": 1.34, "forming_N1–H4_Å": 1.39, "bonded": "N to 3 Ru (×2); H to 1 Ru"}, "after": {"eV_against_the_top_on_the_structures_mesh": -1.35, "parting_N3–H4_Å": 3.01, "forming_N1–H4_Å": 1.03, "bonded": "N to 2 Ru; N to 3 Ru"}}, "at_the_top": {"bonds_to_the_slab_Å": {"N1–Ru(s)": [2.05, 2.13, 2.21], "N3–Ru(s)": [1.95, 1.98, 2.04], "H4–Ru(s)": [1.96]}, "own_bonds_Å": {"N1–H2": 1.03, "N3–H4": 1.34}, "bader_charge_e": -1.26, "bader_charges_e": {"N1": -1.11, "H2": 0.4, "N3": -0.97, "H4": 0.43}, "work_function_eV": {"clean": 5.3, "with_it": 4.98}, "d_band_centre_of_the_bonded_atoms_when_clean_eV": -1.46, "largest_move_of_a_slab_atom_Å": 0.12, "wavenumbers_cm-1": "1718i 244 335 415 444 501 516 626 736 906 1464 3345", "structure_Å": "N1 0.00 0.00 1.47; H2 -0.07 0.41 2.41; N3 1.34 -2.23 1.17; H4 0.70 -1.17 1.72; Ru(s) -1.36 -0.63 0.07; Ru(s) 0.06 1.69 0.06; Ru(s) 1.45 -0.55 0.01; Ru(s) -0.03 -3.05 0.05; Ru(s) 2.81 -3.00 0.10"}}, "run_times": ["a search for a fragment's poses with the learned potential PET-MAD (66 atoms): 71 s on 16 vCPUs (AMD EPYC).", "a search for a step's saddles with the learned potential PET-MAD (68 atoms): 1,747 s on 16 vCPUs (AMD EPYC 9755).", "rev-vdW-DF2 search for a saddle and its ends in our DFT code, with the learned potential PET-MAD choosing the steps (68 atoms): 624 s on 16 vCPUs (AMD EPYC 9755).", "rev-vdW-DF2 relaxation of a slab in our DFT code (64 atoms): 29 s on 16 vCPUs (AMD EPYC).", "rev-vdW-DF2 single point on a slab in our DFT code, with a search for lower electronic states, 3 runs (64 to 68 atoms): 16 to 456 s each on 16 vCPUs (AMD EPYC, AMD EPYC 9755).", "r²SCAN+rVV10 single point on a slab in our DFT code, with a search for lower electronic states, 2 runs (64 to 68 atoms): 130 to 261 s each on 16 vCPUs (AMD EPYC, AMD EPYC 9755).", "optB88-vdW single point on a slab in our DFT code, with a search for lower electronic states, 2 runs (64 to 68 atoms): 32 to 104 s each on 16 vCPUs (AMD EPYC, AMD EPYC 9755).", "RPBE single point on a slab in our DFT code, with a search for lower electronic states, 2 runs (64 to 68 atoms): 24 to 72 s each on 16 vCPUs (AMD EPYC, AMD EPYC 9755).", "searches for saddles and their ends with a learned potential, and not DFT (68 atoms): 5 s on one shared H100.", "rev-vdW-DF2 force constants of an adsorbate by finite differences in our DFT code (68 atoms): 1,250 s on 16 vCPUs (Intel Xeon Platinum 8259CL)."]}